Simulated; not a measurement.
{"material": "amorphous Ge₂₇Te₇₃", "family": "selector and phase-change alloys", "design": {"base": "Te", "second": "Ge", "second_percent": 27, "third": null, "third_percent": 0, "fourth": null, "fourth_percent": 0}, "nominal_atomic_percent": {"Ge": 27.0, "Te": 73.0}, "method": "One cell of this glass, which learned potentials quenched from the melt and DFT then relaxed. One cell's values scatter about the glass's. The melts were cooled under a load, which was chosen to bring six trial glasses near their measured densities. So fast a quench leaves more disorder than a real glass has, and the composition may really crystallise or unmix. VASP then calculated the cells in r²SCAN+rVV10 at one k-point, without spin. A cell counts as relaxed if no force is over 0.15 eV/Å. A learned potential proposes how the ions follow a strain or a field, and directions in which it slides are pinned. That can leave one cell's modulus a fifth too high. The moduli are Voigt's averages, an upper bound. Neighbours are counted within 0.4 Å of the sum of their covalent radii but not across four-membered rings, and their means are over the atoms. The mean bond length averages each kind of bond's median. The formation energy is from the elements' crystals and molecules, whose runs had their own cutoff and k-meshes, with no correction. The electrons' responses are plain r²SCAN's. The spectrum is of independent electrons on a finer mesh, with the empty bands raised by HSE06's shift. Tauc's line is fitted where α is 100,000 to 400,000 per cm. The index is at 1550 nm, from that spectrum alone. The index leaves out the defects' absorption, below the Tauc gap or under 0.25 eV in r²SCAN. A nearly gapless cell's index can be a fifth from the others'.", "check_against_measurements": {"summary": "Against measurements on chalcogenide films and glasses, this method's mean error, and its root-mean-square error in a change, were: density 3% low and 4% (32 cases, and 1 with no value); Young's modulus 14% low and 20% (32 cases); index 7% high and 11% (18 cases); dielectric constant κ 4% high and 24% (8 cases, and 2 with no value); Tauc gap 22% low and 29% (27 cases). Over amorphous materials of all sorts, they were 1% high and 2% for 50 bond lengths, and 1% high and 13% for 53 coordination numbers. Between like materials the Tauc gap did no better than predicting no change. There were too few cases to judge dielectric constant κ. No formation energy or thermal conductivity was compared.", "properties": {"density": {"bar": "met", "least_change_taken_as_resolved": "10%"}, "Young's modulus": {"bar": "missed, with an error in a change of 20%, against a bar of 13% and 44% for predicting no change", "least_change_taken_as_resolved": "22%"}, "refractive index": {"bar": "missed, with an error in a change of 11%, against a bar of 3.5% and 22% for predicting no change", "least_change_taken_as_resolved": "13%"}, "mean bond length": {"bar": "missed, with an error in a change of 2.7% among films, against a bar of 2% and 22% for predicting no change", "least_change_taken_as_resolved": "4%"}, "mean coordination number": {"bar": "missed, with an error in a change of 13% (15% among films), against a bar of 10% and 69% for predicting no change", "least_change_taken_as_resolved": "17%"}}, "failed": {"Tauc gap, between like materials": "an error in a change of 29%, against a bar of 9% and 24% for predicting no change"}}, "atoms_in_the_cell": {"Ge": 27, "Te": 73}, "density_g_per_cm3": 5.474, "youngs_modulus_gpa": 21.324, "mean_coordination": 2.6, "mean_bond_length_angstrom": 2.721, "formation_energy_ev_per_atom": 0.072, "refractive_index": 4.531, "tauc_gap_ev": 0.599, "bulk_modulus_gpa": 17.375, "shear_modulus_gpa": 8.23, "hse06_gap_between_levels_at_gamma_ev": 0.367, "failures": ["It gave no response to a field. Its gap in r²SCAN is under 0.25 eV, which is too narrow for a finite field."], "structure_from_the_learned_potential": {"cubic_cell_side_angstrom": 14.895, "positions_angstrom": {"Ge": [[12.213, 10.663, 11.924], [13.834, 3.634, 7.671], [9.9, 10.435, 4.05], [6.785, 7.768, 11.081], [9.892, 0.507, 10.698], [11.73, 10.621, 8.047], [3.171, 0.104, 3.445], [2.685, 6.452, 9.433], [0.069, 0.754, 4.944], [7.57, 8.205, 2.361], [14.182, 7.649, 13.404], [6.396, 2.98, 3.898], [11.297, 14.836, 4.566], [13.589, 11.652, 0.543], [10.365, 4.04, 7.081], [10.565, 13.267, 14.088], [3.476, 9.233, 12.288], [14.457, 6.81, 2.134], [14.881, 7.42, 6.117], [8.625, 12.405, 6.896], [4.382, 2.732, 14.82], [14.426, 0.386, 2.443], [4.434, 3.127, 10.871], [4.84, 11.356, 11.835], [0.308, 4.312, 14.444], [3.048, 0.47, 8.775], [11.267, 2.103, 13.978]], "Te": [[7.442, 4.658, 1.031], [9.14, 2.236, 12.583], [0.659, 1.658, 9.559], [8.103, 5.214, 4.221], [9.125, 13.35, 4.523], [1.844, 2.903, 2.575], [4.365, 10.18, 8.785], [6.532, 13.6, 7.835], [7.217, 10.771, 2.309], [2.514, 12.743, 12.176], [7.643, 2.067, 9.015], [7.625, 9.751, 12.534], [5.126, 0.437, 0.798], [10.287, 2.174, 3.613], [13.358, 1.888, 12.384], [0.036, 6.172, 8.4], [5.777, 7.521, 4.143], [3.134, 9.497, 0.021], [4.417, 11.917, 14.544], [12.434, 10.49, 5.541], [13.758, 4.704, 12.324], [8.898, 1.951, 6.385], [1.197, 11.456, 3.662], [3.609, 3.63, 6.826], [10.129, 8.714, 8.82], [12.36, 7.666, 0.524], [9.903, 7.571, 3.24], [8.887, 11.193, 10.458], [13.752, 10.51, 9.599], [4.658, 4.273, 2.096], [7.716, 13.697, 11.31], [7.697, 1.413, 2.167], [12.082, 7.979, 11.055], [11.589, 3.755, 9.318], [13.677, 3.806, 1.671], [4.707, 10.071, 3.42], [1.924, 14.077, 5.797], [12.352, 7.429, 5.485], [8.472, 9.85, 6.312], [11.865, 13.828, 11.904], [5.12, 11.942, 6.016], [11.225, 4.333, 0.432], [1.83, 6.768, 4.435], [5.871, 4.211, 8.866], [10.644, 12.99, 8.399], [1.462, 6.615, 0.105], [7.963, 13.342, 14.023], [4.903, 1.486, 5.522], [2.076, 4.206, 10.959], [12.824, 0.837, 6.556], [10.234, 6.712, 12.764], [1.414, 8.384, 10.911], [3.179, 8.488, 6.543], [1.054, 3.259, 5.282], [1.882, 2.186, 14.226], [12.302, 4.503, 5.345], [8.49, 5.8, 10.846], [8.549, 5.909, 6.919], [14.173, 9.723, 2.355], [4.239, 0.594, 11.219], [1.48, 13.501, 1.693], [5.511, 13.636, 3.806], [11.367, 0.183, 0.837], [6.302, 8.256, 8.592], [11.008, 10.898, 0.137], [14.375, 14.001, 8.821], [5.89, 3.74, 12.956], [0.746, 9.908, 6.499], [6.861, 7.217, 0.085], [1.979, 12.86, 9.372], [12.9, 13.245, 3.321], [14.609, 10.36, 13.253], [4.605, 6.877, 12.096]]}}, "structure_relaxed_by_dft": {"cubic_cell_side_angstrom": 15.067, "positions_angstrom": {"Ge": [[12.445, 10.787, 11.974], [14.125, 3.462, 7.801], [10.294, 10.64, 4.368], [6.84, 7.945, 11.246], [9.8, 0.613, 10.681], [11.953, 10.884, 8.239], [3.259, 0.162, 3.059], [3.157, 6.485, 10.073], [14.929, 0.499, 4.837], [7.692, 8.496, 2.485], [14.405, 7.736, 13.62], [6.566, 3.086, 4.241], [11.339, 14.944, 4.507], [13.531, 11.77, 0.45], [10.618, 3.95, 7.274], [10.535, 13.647, 14.154], [3.551, 9.251, 12.504], [14.648, 6.842, 2.378], [0.013, 7.164, 6.278], [8.719, 12.649, 7.0], [4.394, 2.847, 0.034], [14.473, 0.355, 2.269], [4.529, 3.12, 10.969], [4.834, 11.373, 11.765], [0.309, 4.441, 14.732], [2.773, 0.868, 8.217], [11.394, 2.313, 14.019]], "Te": [[7.587, 4.747, 1.17], [9.431, 2.618, 12.391], [0.62, 1.767, 9.666], [8.529, 5.584, 4.516], [9.191, 13.432, 4.533], [1.825, 2.775, 2.761], [4.201, 10.078, 8.589], [6.602, 13.796, 7.967], [6.87, 10.967, 2.262], [2.493, 12.743, 12.021], [7.738, 2.16, 9.068], [7.62, 9.934, 12.711], [5.019, 0.492, 0.928], [10.384, 2.197, 3.657], [13.592, 2.0, 12.583], [0.315, 5.864, 8.502], [6.081, 7.596, 4.372], [3.222, 9.68, 0.039], [4.32, 12.142, 14.395], [12.696, 10.6, 5.779], [14.021, 4.772, 12.52], [8.962, 2.027, 6.473], [1.251, 11.822, 3.713], [3.611, 3.501, 7.113], [10.319, 9.019, 9.063], [12.493, 7.772, 0.604], [10.069, 7.84, 3.455], [8.985, 11.413, 10.677], [14.055, 10.823, 9.701], [4.929, 4.458, 2.118], [7.643, 13.931, 11.439], [7.854, 1.522, 2.445], [12.344, 8.159, 11.047], [11.872, 3.364, 9.461], [13.831, 3.873, 1.794], [4.635, 10.004, 3.763], [1.669, 13.783, 5.65], [12.537, 7.297, 5.684], [8.626, 10.095, 6.443], [11.797, 14.231, 11.933], [5.139, 12.127, 6.197], [11.46, 4.54, 0.374], [1.709, 6.431, 4.408], [5.839, 4.31, 8.889], [10.713, 13.188, 8.591], [1.413, 6.797, 0.279], [7.949, 13.98, 14.167], [4.879, 1.336, 5.414], [2.252, 4.275, 11.379], [12.845, 0.63, 6.504], [10.41, 7.036, 12.786], [1.46, 8.291, 11.204], [3.247, 8.312, 6.346], [0.994, 2.845, 5.501], [1.867, 2.273, 14.63], [12.493, 4.439, 5.443], [8.61, 6.01, 10.995], [8.924, 5.967, 7.238], [13.74, 9.73, 2.234], [4.328, 0.641, 10.384], [1.341, 13.615, 1.546], [5.609, 13.839, 3.939], [11.379, 0.414, 0.734], [6.39, 8.407, 8.736], [10.91, 11.242, 15.005], [14.67, 14.169, 9.442], [6.061, 3.193, 13.114], [0.79, 9.688, 6.464], [7.447, 7.326, 0.159], [2.078, 13.026, 9.141], [12.795, 13.401, 3.036], [14.759, 10.431, 13.459], [4.774, 6.875, 12.425]]}}, "run_times": ["melt and quench on a learned NEP in LAMMPS, and an anneal on PET-MAD-S 1.6, 6 runs (100 atoms): 964 to 1,213 s each on 4 vCPUs (AMD EPYC).", "r²SCAN+rVV10 relaxation in VASP, 6 runs (100 atoms): 458 to 2,765 s each on 16 vCPUs (AMD EPYC, Intel Xeon).", "r²SCAN response to a field in VASP, 2 runs (100 atoms): 1,487 to 1,848 s each on 16 vCPUs (Intel Xeon).", "r²SCAN+rVV10 force constants in VASP, 2 runs (100 atoms): 672 to 897 s each on 16 vCPUs (AMD EPYC).", "r²SCAN+rVV10 elastic constants in VASP, 5 runs (100 atoms): 918 to 1,917 s each on 16 vCPUs (AMD EPYC, Intel Xeon).", "HSE06 levels in VASP, 4 runs (100 atoms): 189 to 236 s each on 16 vCPUs (AMD EPYC, Intel Xeon).", "r²SCAN optical spectrum in VASP, 4 runs (100 atoms): 505 to 1,231 s each on 16 vCPUs (AMD EPYC, Intel Xeon).", "r²SCAN response to a field in VASP, with no result, 2 runs: 80 to 84 s each on 16 vCPUs (AMD EPYC, Intel Xeon).", "r²SCAN+rVV10 elastic constants in VASP, with no result: 212 s on 16 vCPUs (Intel Xeon)."]}